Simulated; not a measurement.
{"formula": "Na2S·5H2O", "space_group": "Cmcm", "property": "refractive index and optical absorption", "method": {"name": "r²SCAN+rVV10 by independent particles, moved to HSE06's gap, without excitons, local fields, phonons or spin–orbit coupling", "program": "dft", "known_error": "In our tests on 54 crystals with direct gaps over 1.2 eV, it missed the refractive index measured below the gap by 3% on average, while Abbe numbers were about a quarter too high, and absorption near the edge was often only half the measured."}, "notes": ["Local fields would lower the index and the absorption most for light polarised perpendicular to its layers. In our tests on four layered semiconductors, that index less the one within the layers was 0.2 to 0.6 too high, so a large birefringence may be half the real one, and a small one many times too small or of the wrong sign.", "The remaining notes are on the crystal's structure and ground state.", "The gap in r²SCAN+rVV10 is typically 20 to 30% too narrow, by our tests."], "structure": {"cell": {"a": 6.375, "b": 12.357, "c": 8.562}, "sites": [["Na", "4a", 0, 0, 0], ["Na", "4c", 0, 0.4546, 0.25], ["O", "4c", 0, 0.0919, 0.25], ["O", "16h", 0.2404, 0.3774, 0.074], ["H", "8g", 0.1237, 0.1386, 0.25], ["H", "16h", 0.1725, 0.3512, 0.5218], ["H", "16h", 0.1863, 0.1848, 0.6206], ["S", "4c", 0, 0.6867, 0.25]], "relaxed_in": "r²SCAN+rVV10", "starting_structure": "a measured one from the Crystallography Open Database"}, "values": {"refractive_index_at_long_wavelengths": 1.62, "electronic_permittivity": 2.63, "refractive_index_at_589_nm": 1.65, "refractive_index_at_589_nm_by_polarisation": {"along a": 1.66, "along b": 1.61, "along c": 1.67}, "birefringence_at_long_wavelengths": 0.051, "birefringence_at_589_nm": 0.057, "abbe_number": 32, "onset_of_direct_absorption_at_1_per_μm_eV": 4.84, "onset_above_band_gap_eV": 0.08, "onset_of_direct_absorption_at_10_per_μm_eV": 5.55, "direct_absorption_at_589_nm_per_μm": 0, "efficiency_of_an_ideal_solar_cell_0.5_μm_thick_by_direct_absorption_percent": 0.0}, "ground_state": {"method": "r²SCAN+rVV10", "program": "dft", "energy_above_hull_meV_per_atom": 0, "magnetic_order": "none"}, "notes_on_the_results": {"notes": ["Every transition is moved up by 0.80 eV, which makes the least direct gap 4.75 eV, as in HSE06. That is also its band gap.", "The transition across r²SCAN+rVV10's least direct gap, at Γ, is forbidden or nearly so: its Kane energy 2|p|²/m is under 0.01 eV. The first transition at that point whose mean Kane energy is 1 eV or more lies 0.08 eV higher.", "Some polarisation reaches 1 per μm at 4.80 eV, and at 5.14 eV all of them do, a spread of 0.34 eV. By axis, it is first reached at 4.80 eV along a, 5.14 eV along b and 4.87 eV along c.", "Up to 12 eV, the mean ε₂, smoothed, has peaks of 1.9 at 6.8 eV, 5.5 at 7.9 eV and 3.5 at 9.4 eV.", "The onsets share the error of HSE06's gap. In our tests on crystals other than halides to which it gave 4 to 6 eV, HSE06 missed 14 measured band gaps by 0.4 eV on average, nearly always too narrow, and 28 edges of absorption by as much, either way."]}, "run_times": {"this_property": ["HSE06 single point with band energies (36 atoms, 3×3×3 k-mesh, bands at 5 k-points): 23 s on 16 vCPUs (AMD EPYC).", "r²SCAN+rVV10 single point with independent-particle optics, 2 runs (36 atoms, 72 k-points): 14 s (1 k-point for the optics, 54 empty bands) and 2.2 min (85 empty bands) on 16 vCPUs (AMD EPYC).", "Together these used 45 vCPU-minutes."]}}